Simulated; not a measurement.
{"formula": "Li7NpO6", "space_group": "R3", "property": "orbital make-up of the electronic states", "method": {"name": "r²SCAN+U (U = 1 eV on Np), with Löwdin's projections of the states", "program": "dft", "known_error": "We haven't tested it with a U on an f shell, and without a U another choice of orbitals often changes a share by 10 to 60% of itself, and typically moves a centre by 0.1 eV, or by 0.3 for an early metal's d and 0.7 for a metal's p."}, "notes": ["The DFT code projects the states on free atoms' orbitals, made orthogonal by Löwdin's method, and our own script averages over energy, so counts and shares are approximate.", "A shell's centre is the mean energy of the middle 80% of its filled states, over all its element's atoms, and its marks are the means around their 10% and 90% points. Its count includes its share of the bonds, so a formally empty shell has one too.", "What a shell has below the lowest energy that is counted, as in the 2s bands of N, O and F, is left out, so its count can be short.", "Energies are from the valence-band top, and states are counted down to −12 eV. A shell may have gaps between its marks, so its centre is a mean and needn't be a level. Weight in a distant band can pull a mark far out, and the centre too.", "The U lowers the filled states of the shell that it acts on and raises the empty ones, so these figures depend on its size.", "In reality the 5f states of Np are much changed by spin–orbit coupling and by correlation, which are left out, so their figures are only a rough guide.", "The shares of the highest filled and the lowest empty state are means over any states that are degenerate with them. Those within 0.3 eV can differ, since a flatter band nearby can outweigh that state.", "The rest of the states lies in shells that aren't named, such as most elements' outer s, or in no orbital, as between the atoms. Most metals' empty p shells aren't projected on, so their neighbours' counts and shares take in part of that weight.", "The d shell of Np is wide enough to take in part of the neighbours' states, so its weight in the filled states can be too high.", "The remaining notes are on the crystal's structure and ground state.", "The ground state's moments on neptunium are the spins alone, without the orbital moments that spin–orbit coupling brings. The real moments on neptunium, and their order, may be quite different, or they may vanish.", "With spin–orbit coupling a gap in r²SCAN+U is usually too narrow, so it needn't be nearer the real one than the gap without.", "r²SCAN+U can choose the wrong magnetic order, or give one to a crystal that really has none."], "caution": "The crystal's structure or ground state is in some doubt; see the notes after the results.", "structure": {"cell": {"a": 5.612, "c": 15.523}, "sites": [["Li", "3a", 0, 0, 0], ["Li", "9b", 0.003, 0.3867, 0.4732], ["Li", "9b", 0.0134, 0.7259, 0.567], ["Np", "3a", 0, 0, 0.3551], ["O", "9b", 0.0432, 0.6773, 0.1081], ["O", "9b", 0.046, 0.3429, 0.9355]], "relaxed_in": "r²SCAN+U (U = 1 eV on Np)", "starting_structure": "a calculated one from the Alexandria database"}, "values": {"filled_shells": {"Np 6d": {"electrons_per_atom": 1.7, "centre_eV": -3.98, "lower_mark_eV": -4.5, "upper_mark_eV": -3.1}, "Np 5f": {"electrons_per_atom": 3.6, "centre_eV": -1.61, "lower_mark_eV": -3.3, "upper_mark_eV": -0.1}, "O 2p": {"electrons_per_atom": 5.1, "centre_eV": -2.87, "lower_mark_eV": -4.2, "upper_mark_eV": -1.8}}, "shares_within_0.3_eV_of_the_valence_band_top_percent": {"Np 5f": 77, "O 2p": 20, "the rest": 2}, "shares_within_0.3_eV_of_the_conduction_band_bottom_percent": {"Np 5f": 85, "O 2p": 12, "the rest": 3}, "shares_of_the_highest_filled_state_percent": {"Np 5f": 74, "O 2p": 24, "the rest": 2}, "shares_of_the_lowest_empty_state_percent": {"Np 5f": 82, "O 2p": 13, "the rest": 5}, "other_spins_edge_below_the_valence_band_top_eV": 1.43, "other_spins_edge_above_the_conduction_band_bottom_eV": 0.62, "top_and_bottom_have_opposite_spins": false}, "ground_state": {"method": "r²SCAN+U", "program": "dft", "energy_above_hull_meV_per_atom": 37, "magnetic_order": "ferromagnetic", "kind_of_order_is_decided_in_this_method": false}, "notes_on_the_results": {"notes": ["The remaining notes are on the crystal's structure and ground state.", "The magnetic order is undecided, since the lowest states are too close to rank with confidence.", "The gap depends on the order: in r²SCAN+U and on the same k-points, another state, with opposed spins and no net moment, has a gap that is 0.06 eV wider.", "The electrons with a U may settle in several states, and this is the lowest that a search found in this cell."]}, "run_times": {"this_property": ["r²SCAN+U single point with density of states (14 atoms, 6×6×6 k-mesh, 12×12×12 k-mesh for the density of states, spin-polarised): 81 s on 16 vCPUs (Intel Xeon)."]}}